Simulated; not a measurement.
{"step": "HCOOH* → HCOO* + H*", "covered_by": "(Cp)*, 4 in the cell, or 2.4 a nm²", "abbreviations": {"Cp": "cyclopentadienyl, C5H5"}, "face": "Mo(321)", "about": "Part of a network of reactions for the thermal atomic layer deposition of Mo on itself. The slab was cut from the crystal at rev-vdW-DF2's lattice (a = 3.149 Å), and is 8.2 Å thick, with its lowest 45% of atoms held. It has narrow (110) terraces, between close-packed steps. In rev-vdW-DF2's tests of this slab with Cl, CO and an adatom, a finer k-mesh than the energies' moved an energy of adsorption by up to 0.02 eV (0.9%), a wider cell (where the site was the same) by 0.010 eV (0.5%), and more held layers by 0.007 eV (0.4%), where the percentages are of those energies' mean size.", "method": "Plane-wave PAW DFT in our DFT code. rev-vdW-DF2 made the structures and vibrations, from starts that learned potentials proposed, and r²SCAN+rVV10, optB88-vdW and RPBE are single points on those structures. optB88-vdW is close kin to rev-vdW-DF2, so their agreement shows little. RPBE has no dispersion, so it binds large fragments too weakly, to the slab and to each other. A star marks what is adsorbed. Energies are electronic, with no zero-point energy unless they say so. PET-MAD ran with D3 dispersion. The slab is Mo99, with its lowest 45 atoms held, in a cell of 1.67 nm² by 25 Å, with a dipole correction. Its k-mesh is 2×2 shifted for structures and 2×2 shifted for energies, which are extrapolated from a Gaussian smearing of 0.2 eV. Each energy had a search for lower electronic states. rev-vdW-DF2's also tested for a magnet, and the other methods have spin only where it found one. In a bond or a structure the slab's atoms are marked (s) and the layer's (l), and z is from the slab's highest atom under the layer alone. Atoms count as bonded within 1.22 times the sum of their covalent radii plus 0.1 Å, and hollows of different stacking aren't told apart. Wavenumbers are with the slab held still, so by the reduced mass the stretch of a bond to one of its atoms is too low, by up to about half where that atom is much the lighter. The layer is held still too, so the stretch of a heavy atom's bond to one of its light atoms can be several times too low. The layer's copies are spectators, and whatever the equation names is added to them. Every structure has that same count, which stay whole on the slab but are arranged anew, and its energy is taken against the layer alone, as its own search arranged it, which needn't be the lowest way. What is added can squeeze the spectators into the rest of a small cell, which can cost more than on a wide face at this coverage. Only a metal atom that is added, bare or in a complex, may bond to spectators, and not if one of its ligands is their like. Any other bond to one counts as another species, and so as another step. Whether such a layer would form, or last at a process's temperature, isn't tested here. Each reactant and product is at its lowest found, in a cell of its own with the whole layer.", "the_layer_alone_in_rev-vdW-DF2": {"copies_by_their_bonds": {"C to 1 Mo; C to 2 Mo (×4)": 2, "C to 1 Mo (×4); C to 2 Mo": 2}}, "search": "The learned potential PET-MAD began 18 scans and 40 guesses with the bonds half made, tried tops in 96 further arrangements of the spectators, and refined the lowest. DFT tried 3 of its lowest paths, and a lower one may exist. Moves between sites, of the spectators too, are taken to be faster than the step.", "known_errors": ["Against 15 barriers of small molecules on Ru, Rh, Ir and NiAl, derived from measurements (three are those of functionals that match molecular beams, one of them RPBE), the mean absolute error was 0.41 eV (46% of the mean size) in rev-vdW-DF2, 0.50 (55%) in r²SCAN+rVV10, 0.35 (39%) in optB88-vdW and 0.16 (18%) in RPBE. On average rev-vdW-DF2 put the 7 from the gas 0.56 eV (77%) too low, the 5 splittings on the surface 0.29 eV (31%) too low and the 3 recombinations 0.28 eV (22%) too high. In rev-vdW-DF2, 29 differences between them of over 0.2 eV (0.87 on average) were 58% off, and 86% had the right sign. So rev-vdW-DF2 missed our pass mark (0.2 eV and 25%, with differences under 50% off and 85% right in sign). RPBE met it. Trends between faces are barely tested. No measured case had a halogen, a precursor or a large ligand, or was on Mo or a silicide.", "That check is of clean faces. Among spectators only two values were checked, water's binding among O on Ru and CO's barrier to burning among O on Rh (with 0.44 of a layer, against the measured 0.5), and the mean absolute error was 0.18 eV (20% of the mean size) in rev-vdW-DF2, 0.33 (37%) in r²SCAN+rVV10, 0.18 (21%) in optB88-vdW and 0.27 (30%) in RPBE. These are too few for a pass.", "A lower arrangement may exist. A fragment that is no step's reactant has seldom had such a start.", "Of 161 random states and tops on covered faces, a search twice as long from another seed found one lower by over 0.1 eV for 29 (18%), by 1.12 eV at most, and only a higher one for 25. It found one for 1 of the 2 that had none.", "In 14 random cases with no spin in the narrower cells, VASP's r²SCAN+rVV10 gave the saddles' heights over their two ends within 0.008 eV of this program's on average (1.0% of their mean size), and 0.04 eV at worst."], "outcome": "The top is a saddle that was converged on DFT's forces, with a negative curvature along its mode. DFT relaxations from its two sides gave the structures before and after it. Those could stop at 0.05 eV/Å, so either may be a shelf and no true minimum.", "top_above_the_reactants_eV": {"covered": {"rev-vdW-DF2": 0.27, "r²SCAN+rVV10": 0.27, "optB88-vdW": 0.34}, "clean": {"rev-vdW-DF2": 0.6, "r²SCAN+rVV10": 0.63, "optB88-vdW": 0.69, "RPBE": 1.07}}, "top_above_the_free_molecule_eV": {"covered": {"rev-vdW-DF2": -1.36, "r²SCAN+rVV10": -1.68, "optB88-vdW": -1.39, "RPBE": -0.03, "range": "1.65 eV, 148% of their mean size (0.32 eV without RPBE)", "signs": "too near zero to tell"}, "clean": {"rev-vdW-DF2": -1.16, "r²SCAN+rVV10": -1.42, "optB88-vdW": -1.07, "RPBE": 0.0}}, "top_above_the_products_eV": {"covered": {"rev-vdW-DF2": 1.59, "r²SCAN+rVV10": 1.7, "optB88-vdW": 1.66, "RPBE": 1.76, "range": "0.17 eV, 10% of their mean size (0.11 eV without RPBE)"}, "clean": {"rev-vdW-DF2": 2.0, "r²SCAN+rVV10": 2.12, "optB88-vdW": 2.18, "RPBE": 2.55}}, "reaction_energy_eV": {"covered": {"rev-vdW-DF2": -1.32, "r²SCAN+rVV10": -1.43, "optB88-vdW": -1.31, "signs": "agree"}, "clean": {"rev-vdW-DF2": -1.4, "r²SCAN+rVV10": -1.49, "optB88-vdW": -1.49, "RPBE": -1.48}}, "rise_of_the_top_from_the_clean_face_eV": {"rev-vdW-DF2": -0.2, "r²SCAN+rVV10": -0.26, "optB88-vdW": -0.32, "RPBE": -0.03, "range": "0.29 eV, 143% of their mean size (0.12 eV without RPBE)", "signs": "too near zero to tell"}, "rates": {"about": "By transition-state theory, at kT/h over the highest in free energy of the top and the two sides, with no tunnelling, diffusion or count of equivalent paths. Where two fragments meet, a constant is per site, and is to be multiplied by both coverages. The adsorbate's atoms vibrate harmonically on a rigid slab, with imaginary modes and those under 50 cm⁻¹ raised to that, which understates the entropy of what is loosely bound. They leave out the layer's own vibrations and the entropy of its arrangements.", "°C": [200, 300, 400], "forward": {"rev-vdW-DF2_zero_point_change_to_the_top_eV": -0.17, "rev-vdW-DF2_prefactor_over_the_top_at_300_°C_per_s": "7.7e+12", "log10_rate_constant_per_s": {"rev-vdW-DF2": [11.7, 12.0, 12.2], "r²SCAN+rVV10": [11.8, 12.0, 12.2], "optB88-vdW": [11.0, 11.4, 11.6], "RPBE": [10.5, 11.0, 11.3], "range": [1.3, 1.0, 0.9], "range_without_RPBE": [0.8, 0.6, 0.6]}}, "backward": {"rev-vdW-DF2_zero_point_change_to_the_top_eV": -0.08, "rev-vdW-DF2_prefactor_over_the_top_at_300_°C_per_s": "1.3e+13", "log10_rate_constant_per_s": {"rev-vdW-DF2": [-3.0, -0.1, 1.9], "r²SCAN+rVV10": [-4.2, -1.1, 1.1], "optB88-vdW": [-3.8, -0.8, 1.4], "RPBE": [-4.8, -1.6, 0.6], "range": [1.8, 1.5, 1.3], "range_without_RPBE": [1.2, 1.0, 0.8]}}, "from_the_gas": {"about": "Of an ideal gas that is trapped at every collision, and then either leaves or takes this step, on 15 sites a nm². It assumes a free way to where the path begins, which may be a ready hole in the layer, so the real chance may be orders of magnitude lower.", "collisions_per_site_and_s_at_10_Pa": [12000.0, 11000.0, 10000.0], "log10_chance_per_collision_if_the_way_in_is_free": {"rev-vdW-DF2": [0.0, 0.0, 0.0], "r²SCAN+rVV10": [0.0, 0.0, 0.0], "optB88-vdW": [0.0, 0.0, 0.0], "RPBE": [-2.9, -3.2, -3.3], "range": [2.9, 3.2, 3.3], "range_without_RPBE": [0.0, 0.0, 0.0]}}}, "in_rev-vdW-DF2": {"apart": {"HCOOH*": "O to 2 Mo; C to 2 Mo; O to 1 Mo", "H*": "H to 3 Mo", "HCOO*": "O to 2 Mo (×2); C to 2 Mo"}, "along_the_path": {"before": {"eV_against_the_top_on_the_structures_mesh": -0.27, "parting_O4–H5_Å": 1.0, "bonded": "O to 2 Mo; C to 2 Mo; O to 1 Mo"}, "top": {"eV_against_the_top_on_the_structures_mesh": 0.0, "parting_O4–H5_Å": 1.26, "bonded": "O to 3 Mo; C to 3 Mo; O to 1 Mo; H to 1 Mo"}, "after": {"eV_against_the_top_on_the_structures_mesh": -1.31, "parting_O4–H5_Å": 2.43, "bonded": "O to 3 Mo; C to 3 Mo; O to 1 Mo; H to 3 Mo"}}, "at_the_top": {"bonds_to_the_slab_Å": {"O1–Mo(s)": [2.14, 2.16, 2.29], "C2–Mo(s)": [2.45, 2.47, 2.66], "O4–Mo(s)": [2.28], "H5–Mo(s)": [2.05]}, "own_bonds_Å": {"O1–C2": 1.44, "C2–H3": 1.11, "C2–O4": 1.39, "O4–H5": 1.26}, "bader_charge_e": -1.32, "bader_charges_e": {"O1": -1.09, "C2": 0.61, "H3": 0.04, "O4": -1.04, "H5": 0.17}, "work_function_eV": {"the_layer_alone": 3.46, "with_it": 3.5}, "wavenumbers_cm-1": "1293i 170 208 259 285 335 348 623 699 841 983 1081 1193 1219 2865", "to_the_nearest_spectators_Å": ["H5–H(l) 2.45", "O4–H(l) 2.46", "O1–C(l) 2.90"], "structure_Å": "O1 0.00 0.00 0.51; C2 -0.77 1.22 0.56; H3 -1.61 1.05 1.27; O4 0.06 2.24 1.02; H5 1.03 2.15 0.22; Mo(s) -0.55 0.27 -1.69; Mo(s) -0.47 -1.97 -0.18; Mo(s) 1.97 -0.40 -0.28; Mo(s) -2.55 1.85 -1.03; Mo(s) -0.16 3.30 -0.99; H(l) 2.86 2.79 1.72; H(l) -1.98 3.24 1.95; C(l) -0.18 -2.51 1.96"}}, "notes": ["Some of the clean face's values are from a cell of another width."], "doubts": ["The barrier to getting through the layer from the gas has no estimate here, and may be what limits this step."], "run_times": ["a search for a fragment's layers with the learned potential PET-MAD (189 atoms): 6,942 s on 16 vCPUs (AMD EPYC).", "anneals by molecular dynamics, and relaxations with a learned potential, and not DFT (139 atoms): 116 s on one shared H100.", "relaxations with a learned potential, and not DFT (139 atoms): 2 s on one shared H100.", "rev-vdW-DF2 relaxation of a slab in our DFT code, 4 runs (139 atoms): 289 to 945 s each on 16 vCPUs (AMD EPYC).", "rev-vdW-DF2 single point on a slab in our DFT code, with a search for lower electronic states, 4 runs (139 to 144 atoms): 64 to 718 s each on 16 vCPUs (AMD EPYC).", "a search for a fragment's poses with the learned potential PET-MAD (104 atoms): 499 s on 16 vCPUs (Intel Xeon).", "a search for a step's saddles with the learned potential PET-MAD, 2 runs (104 to 144 atoms): 1,308 to 1,960 s each on 16 vCPUs (AMD EPYC, Intel Xeon).", "a search for a fragment's poses among spectators with the learned potential PET-MAD (144 atoms): 600 s on 16 vCPUs (Intel Xeon).", "rev-vdW-DF2 search for a saddle and its ends in our DFT code, with the learned potential PET-MAD choosing the steps (144 atoms): 2,974 s on 16 vCPUs (Intel Xeon).", "r²SCAN+rVV10 single point on a slab in our DFT code, with a search for lower electronic states, 2 runs (139 to 144 atoms): 346 to 441 s each on 16 vCPUs (AMD EPYC, Intel Xeon).", "optB88-vdW single point on a slab in our DFT code, with a search for lower electronic states, 2 runs (139 to 144 atoms): 74 to 95 s each on 16 vCPUs (AMD EPYC, Intel Xeon).", "RPBE single point on a slab in our DFT code, with a search for lower electronic states, 2 runs (139 to 144 atoms): 60 to 71 s each on 16 vCPUs (AMD EPYC).", "rev-vdW-DF2 force constants of an adsorbate by finite differences in our DFT code (144 atoms): 1,190 s on 16 vCPUs (AMD EPYC)."]}